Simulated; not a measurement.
{"formula": "Zr5Sn3Si", "space_group": "P6_3/mcm", "property": "surface energy and work function", "of": {"face": "(0 0 0 1)", "termination": "half a plane of Zr2Si, with Zr3Sn3 at 1.47 Å beneath it as cut"}, "method": {"name": "r²SCAN on a slab", "program": "dft", "known_error": "In our r²SCAN tests, work functions were 0.2 eV too low on average and up to 0.7 (37 faces of 16 crystals), and five elements' mean surface energies within 21% of measurement; compounds' are untested."}, "notes": ["The surface stress is rough: in our test on one face of a metal, it went from 0.8 to 1.9 N/m with the mesh and the thickness.", "The cut leaves half of one plane on each side, and a face that ends in a whole plane can have very different values.", "The cut breaks 21.5 Zr–Zr (2.94 to 3.69 Å), 18.4 Zr–Sn (3.04 to 3.17 Å), 4.6 Sn–Sn (3.46 Å) and 4.6 Zr–Si (2.67 Å) bonds per nm², for the two new faces together.", "The slab is bare and stoichiometric. A learned potential (PET-OMat) chose its cut and starting positions, from which r²SCAN relaxed it. A reconstruction may have been missed, and no other thickness was tried.", "The values leave out spin–orbit coupling."], "values": {"surface_energy_J_per_m2": 1.71, "work_function_eV": 3.46, "tensile_surface_stress_averaged_over_directions_N_per_m": 1.1, "outer_atoms_move_out_from_slab_middle_A": {"Zr": -0.21, "Si": -0.31}}, "structure": {"cell": {"a": 8.677, "c": 5.875}, "sites": [["Zr", "4d", "1/3", "2/3", 0], ["Zr", "6g", 0.2575, 0, 0.25], ["Sn", "6g", 0.6051, 0, 0.25], ["Si", "2b", 0, 0, 0]], "relaxed_in": "r²SCAN", "starting_structure": "a calculated one from the Materials Project", "slab": {"atoms": 72, "thickness_A": 11.8, "surface_cell": {"a": 8.68, "b": 15.03, "gamma": 90.0}}}, "ground_state": {"method": "r²SCAN", "program": "dft", "energy_above_hull_meV_per_atom": 0, "magnetic_order": "none"}, "notes_on_the_results": {"notes": ["Another cut of this face gives 1.73 J/m², as the mean of its two sides."]}, "run_times": {"this_property": ["The learned potential PET-OMat, first guess at the structure, which DFT may not use (18 atoms): 9 s on 4 vCPUs (Intel Xeon).", "The learned potential PET-OMat, screening and relaxations of candidate slabs, 4 runs: from 54 s (at most 112 atoms, 1 face) to 4.2 min (at most 112 atoms, 11 faces) on 16 vCPUs, summing to 8.2 min.", "r²SCAN relaxation in a fixed cell, 6 runs (cell with vacuum): from 32 s (36 atoms, 25 k-points, 5 steps) to 5.3 min (108 atoms, 12 k-points, 8 steps) on 16 vCPUs (AMD EPYC), summing to 13 min.", "r²SCAN single point, 11 runs: from 21 s (18 atoms, 588 k-points) to 4.4 min (108 atoms, 24 k-points, cell with vacuum) on 16 vCPUs (AMD EPYC), summing to 17 min.", "Together these used 10 vCPU-hours.", "These runs were for 6 cuts of its faces together."]}}